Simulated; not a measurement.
{"formula": "Co2Ni6Rh", "space_group": "C2/m", "property": "relaxed structure and formation energy", "method": {"name": "r²SCAN", "program": "dft", "known_error": "On magnetic metals in our tests, it missed measured formation enthalpies by 0.08 eV per atom and volumes by 2% on average. Its competing phases and elements may have used any of our builds. Put on one zero, their energies agreed within 0.13 meV per atom in nine of ten, but about one magnetic run in fifty ended in another state."}, "notes": ["A learned potential took the relaxation's first steps, and DFT finished it. No distortion of lower symmetry was looked for, except any that an order of spins or orbitals brings, so the crystal may be unstable against one.", "The hull is built from a list of measured and predicted phases of these elements, in the same method. Most of those were relaxed by a learned potential and then loosely by DFT, which in a few left the potential's cell as it was.", "In our tests the cohesive energies of 22 transition metals missed by 0.4 eV per atom on average, and a compound carries its elements' errors in proportion.", "The states at the Fermi level are averaged over about 0.1 eV.", "A label such as Ni1 counts that element's sites, in the structure's order.", "The formation energy is relative to ferromagnetic fcc Co (lower in r²SCAN than its usual form), ferromagnetic fcc Ni and fcc Rh.", "Our list of phases has no other structure of this formula, so none was compared.", "r²SCAN puts the magnetic metals Cr, Fe and Co too low in energy beside many of their compounds, so one that has been made can seem unstable, most of all where that element is among its competing phases. In our tests, the formation energies of CoSb, Co₂P, Zr₂Co, HfCo₂, FeGe, FeSi and Cr₃Si lay about 0.1 to 0.2 eV per atom above measured ones, but those of Pt's alloys with Cr or Fe (CrPt₃, FePt, FePt₃ and Fe₃Pt) lay about as far below.", "The calculation leaves out spin–orbit coupling, which is strong on Rh, and can change or remove the moments, and with them the order and any gap.", "r²SCAN can give a metal moments that are too large, or that the real one lacks, and can choose the wrong order."], "structure": {"cell": {"a": 7.996, "b": 3.489, "c": 7.55, "beta": 109.51}, "sites": [["Co", "4i", 0.3289, 0, 0.7691], ["Ni", "4i", 0.0004, 0, 0.6632], ["Ni", "4i", 0.3331, 0, 0.1151], ["Ni", "4i", 0.3328, 0, 0.4467], ["Rh", "2a", 0, 0, 0]], "relaxed_in": "r²SCAN", "before_relaxation": {"source": "a calculated one from the Alexandria database", "space_group": "C2/m", "cell": {"a": 8.02, "b": 3.55, "c": 7.595, "beta": 108.91}, "sites": [["Co", "4i", 0.3286, 0, 0.7682], ["Ni", "4i", 0.0006, 0, 0.6645], ["Ni", "4i", 0.3334, 0, 0.1152], ["Ni", "4i", 0.3333, 0, 0.4469], ["Rh", "2a", 0, 0, 0]]}}, "values": {"formation_energy_eV_per_atom": 0.006, "energy_above_hull_meV_per_atom": 18, "cohesive_energy_eV_per_atom": 4.75, "band_gap_eV": 0.0, "states_at_fermi_level_per_eV_per_atom": 0.93, "unenhanced_sommerfeld_coefficient_mJ_per_K2_per_mol_of_atoms": 2.2, "density_g_per_cm3": 9.58, "volume_Å3_per_atom": 11.03, "magnetic_order": "ferromagnetic", "kind_of_order_is_decided_in_this_method": true, "net_moment_μB_per_formula_unit": 9.25, "dimensions_of_bonding": 3, "is_polar": false, "nearest_neighbours_Å": {"Co–Ni": 2.44, "Ni–Ni": 2.46, "Ni–Rh": 2.51}, "neighbours": {"Co": "10 Ni at 2.44 to 2.60 Å and 2 Rh at 2.52 Å [cuboctahedron]", "Ni1": "8 Ni at 2.46 to 2.51 Å, 3 Co (1 at 2.48 and 2 at 2.51 Å) and 1 Rh at 2.54 Å [cuboctahedron]", "Ni2": "5 Ni (2 at 2.48, 1 at 2.50 and 2 at 2.51 Å), 4 Co (2 at 2.50, 1 at 2.55 and 1 at 2.60 Å) and 3 Rh (1 at 2.51 and 2 at 2.52 Å) [cuboctahedron]", "Ni3": "3 Co at 2.44 Å and 9 Ni at 2.46 to 2.52 Å [cuboctahedron]", "Rh": "8 Ni (2 at 2.51, 4 at 2.52 and 2 at 2.54 Å) and 4 Co at 2.52 Å [cuboctahedron]"}, "shortest_distances_of_other_pairs_Å": {"Co–Co": 3.49, "Rh–Rh": 3.49}, "lowest_mixture_of_other_formulas": [{"formula": "CoNi8", "space_group": "I4/mmm", "share_of_atoms": 0.738, "formation_energy_eV_per_atom": -0.007, "structure_is_from": "Alexandria"}, {"formula": "Co7Rh6", "space_group": "R-3m", "share_of_atoms": 0.241, "formation_energy_eV_per_atom": -0.029, "structure_is_from": "our own calculations"}, {"formula": "CoNi", "space_group": "Pmma", "share_of_atoms": 0.021, "formation_energy_eV_per_atom": -0.024, "structure_is_from": "our own calculations"}], "energy_above_that_mixture_meV_per_atom": 18}, "run_times": {"relaxation_and_ground_state": ["The learned potential PET-OMat, first guess at the structure, which DFT may not use (9 atoms): 11 s on 4 vCPUs (AMD EPYC).", "r²SCAN single point, 2 runs (9 atoms): 18 s (98 k-points, spin-polarised) and 18 s (480 k-points, light settings) on 4 vCPUs (AMD EPYC).", "r²SCAN single point, 48 runs (spin-polarised): from 8 s (9 atoms, 480 k-points, light settings) to 49 s (36 atoms, 120 k-points, light settings) on 16 vCPUs (AMD EPYC), summing to 17 min.", "r²SCAN relaxation, 4 runs (spin-polarised): from 26 s (9 atoms, 450 k-points, 6 steps) to 40 s (18 atoms, 225 k-points, 7 steps) on 16 vCPUs (AMD EPYC), summing to 2.2 min.", "r²SCAN single point with band energies, 2 runs (9 atoms, 980 k-points, bands at 307 k-points, spin-polarised): 33 to 38 s each on 16 vCPUs (AMD EPYC).", "Together these used 5.5 vCPU-hours."]}}